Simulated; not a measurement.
{"formula": "Hf6CuSn2", "space_group": "P-62m", "property": "Mössbauer parameters", "of": {"nucleus": "119Sn"}, "method": {"name": "r²SCAN", "program": "dft", "known_error": "In our tests its isomer shifts missed 27 measured ones by 0.12 mm/s on average, and its splittings were typically a quarter off, and too large for tin(II)."}, "notes": ["The parameters are for atoms at rest. Velocities are for the γ ray of 23.87 keV. The splitting has the sign of eQVzz, for the excited level's tabulated quadrupole moment Q of −132 mb (Stone, IAEA, INDC(NDS)-0833, 2021).", "The isomer shift is against CaSnO₃ or SnO₂, from the density at the nucleus by a straight line that is fitted to the measured shifts of 27 sites. How well it ranks similar crystals hasn't been tested.", "Spin–orbit coupling is left out, which can move the gradients at and beside Hf and Sn. In our tests it moved some heavy elements' by next to nothing, and Bi's in Bi₂Se₃ by over half."], "structure": {"cell": {"a": 7.734, "c": 3.631}, "sites": [["Hf", "3f", 0.3959, 0, 0], ["Hf", "3g", 0.7547, 0, 0.5], ["Cu", "1a", 0, 0, 0], ["Sn", "2d", "1/3", "2/3", 0.5]], "relaxed_in": "r²SCAN", "starting_structure": "a calculated one from the Alexandria database"}, "values": {"sites": {"Sn": {"isomer_shift_mm_per_s": 1.63, "quadrupole_splitting_mm_per_s": -0.73, "Vzz_1e21_V_per_m2": 8.83, "asymmetry": 0, "Vzz_axis": "along c"}}}, "ground_state": {"method": "r²SCAN", "program": "dft", "energy_above_hull_meV_per_atom": 0, "magnetic_order": "none"}, "notes_on_the_results": {"notes": ["By Löwdin's projections, Sn's valence shell holds 1.28 s and 3.18 p electrons, of which the p orbital along the axis of Vzz holds 0.97 electrons, and the two across it 1.10 each on average. These counts move charge from anions to cations, so they compare only between sites with like neighbours, and to about 0.03 electron. In our tests an imbalance of under 0.2 electron followed the gradient poorly. In a few test crystals an s electron was worth about +3.6 mm/s of shift, and a p electron −0.4."]}, "run_times": {"this_property": ["r²SCAN single point with electric field gradients (9 atoms, 2,783 k-points): 43 s on 16 vCPUs (AMD EPYC).", "r²SCAN single point with electric field gradients (9 atoms, 1,458 k-points): 91 s on 4 vCPUs (AMD EPYC).", "r²SCAN single point (9 atoms, 686 k-points): 69 s on 4 vCPUs (AMD EPYC).", "Together these used 22 vCPU-minutes."]}}